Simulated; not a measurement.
{"property": "XPS core-level shifts at a defect", "host": "bulk 2H-MoS₂", "formula": "MoS2", "space_group": "P6_3/mmc", "defect": "O on a site of S next to an interstitial H", "symbol": "O_S–H_i(+1)", "charge": 1, "series": ["Core-level shifts of O in bulk 2H-MoS₂", "Core-level shifts of the host's atoms around a guest on a site of S next to an interstitial H in bulk 2H-MoS₂"], "method": "Every value is calculated by DFT, and not measured, in the plane-wave PAW program VASP 6.6.1. The cell has 120 sites, on the measured lattice (Physical Review B 65, 0921051, 2002), with one mean-value k-point, a cutoff of 410 eV and the PAW files H, Mo_sv, O and S_GW. The start is the lowest state of this charge in an earlier search of many sites, shapes and spins, in r²SCAN and HSE06. Its relaxation is in the meta-GGA r²SCAN, as a closed shell. That state's bonds, charges and core levels are used to choose at most three atoms, within 5.5 Å of the defect. On that structure, r²SCAN, the screened hybrid HSE06 and the GGA PBEsol give each one's binding energy as the difference of two total energies (ΔSCF), without and with a whole core hole. Its electron leaves the cell, the valence electrons relax, and the atoms and the other core electrons are held. The hole has no spin, and there is no spin–orbit coupling. Such an energy holds a constant of the PAW file, so only its shift is given, from a reference in the same supercell. Our own code aligns each cell with the perfect one by its far atoms' core levels, and takes out the potential of a charged defect's images, as Kumagai and Oba's point charges (Phys. Rev. B 89, 195205) in the crystal's calculated static permittivity. Bader charges are from critic2, with the smooth valence density summed in the whole density's basins, so they can differ from all-electron ones. The warm-ups start from neutral atoms' density, which in a charged cell draws a harmless warning from VASP's mixer (BRMIX).", "definitions": "A positive shift is to a higher binding energy. It's that between two peaks of one sample, with one Fermi level, in the limit of few defects. A defect that moves the Fermi level also moves all the peaks together, which isn't counted. A charged defect's own potential is counted, with no screening by free carriers or by a nearby defect of the other sign. The initial-state part is from the Kohn–Sham core level in the ground state, and the screening part is the rest, which is negative where the electrons screen the hole better than at the reference. The final state is the one that an SCF with a closed shell reached, and there are no satellites, widths or intensities. Few atoms lie beside a dilute defect, so a shift doesn't show that its peak could be seen. A small v is a vacancy.", "lab_check": "This method missed its lab check, whose mark was a mean miss of 25%. On 36 shifts of a host's atom with one or two known bonds changed, r²SCAN's mean miss was 0.63 eV, or 56% of the measured shifts' mean size (59% in HSE06 and 52% in PBEsol). Of the 34 that were measured at 0.3 eV or more, it gave 33 the right sign and 1 almost no shift, but it gave the smaller shift of Si–H in silicon the wrong sign. All are lines of O, C, Si, Ge or As, so no metal's line was checked, and none was measured at a lone defect in a bulk crystal. They are of the same bond at a surface, at an interface or in a film, where its strain, screening and charge differ. Our shift was too large in 13 of the 14 where our defect was charged (mostly O–H), and too small in 15 of the 22 where it was neutral. On 6 shifts between two forms of a guest, mostly in heavily doped or implanted samples, r²SCAN's mean miss was 2.55 eV (89%), with every sign right. Most of that miss is from two shifts in SiO₂ between forms of opposite charge, which it made about 2.5 times too large.", "known_error": "In our tests in r²SCAN, a cell about twice as large moved 35 shifts at 16 charged defects by a mean 0.02 eV (1.5% of their mean size) and at most 0.08, and 12 shifts at 6 neutral ones by a mean 0.04 eV (6%) and at most 0.15, at a deep defect in silicon. A cutoff of 600 eV with harder PAW files for the light elements moved 20 shifts by a mean 0.01 eV (0.7%). Like atoms' core levels in the perfect cells differ by up to 0.04 eV, and mostly by under 0.01, so a shift of under 0.1 eV means little. Searching 61 defects again, with three times the random moves, found a lower state at 7 of their 183 stable charges (4%).", "notes": ["A list of an atom's neighbours stops at twelve or fourteen, and may skip mere contacts, so more atoms can lie within its range of lengths.", "H has no core level.", "In our test on one pair of gas molecules, the frozen core of this PAW file for Mo made the Mo 3d shift 7% larger than all-electron ΔSCF's in PySCF.", "In our tests on a few gas molecules, the frozen core of this PAW file for S made S 2p shifts about 6% larger than all-electron ΔSCF's in PySCF."], "lines": [{"line": "O 1s", "atom": "O2", "which": "the defect's own O", "neighbours_in_r²SCAN": "1 H at 0.98 Å, 3 Mo at 2.17 Å and 1 S at 2.76 Å", "Bader_charge_in_r²SCAN_e": -1.26, "against": "the line of O_S(0) in the same crystal", "shift_eV": {"r²SCAN": 2.87, "HSE06": 2.93, "PBEsol": 2.7}, "agreement_between_methods": "The three methods agree on the sign. They span 0.23 eV, or 8% of their mean size.", "parts_in_r²SCAN_eV": {"initial_state": 1.91, "screening": 0.96}, "alignment_and_images_included_in_r²SCAN_eV": 0.27, "reference_sites_in_r²SCAN": [{"neighbours": "3 Mo at 2.06 to 2.07 Å", "Bader_charge_e": -1.03}]}, {"line": "Mo 3d", "atom": "Mo5", "which": "the Mo whose bonds the defect changes most, or one of several such, which is on or near a site of its own, 2.2 Å from the nearest part of the defect", "neighbours_in_r²SCAN": "1 O at 2.17 Å and 5 S at 2.39 to 2.40 Å", "Bader_charge_in_r²SCAN_e": 1.33, "against": "the line of Mo in the perfect crystal", "shift_eV": {"r²SCAN": 0.64, "HSE06": 0.66, "PBEsol": 0.62}, "agreement_between_methods": "The three methods agree on the sign. They span 0.04 eV, or 6% of their mean size.", "parts_in_r²SCAN_eV": {"initial_state": 0.67, "screening": -0.03}, "alignment_and_images_included_in_r²SCAN_eV": 0.2, "reference_sites_in_r²SCAN": [{"neighbours": "6 S at 2.40 Å", "Bader_charge_e": 1.26}]}, {"line": "S 2p", "atom": "S21", "which": "of the S at and around the defect, the one with the largest initial-state shift, which is on or near a site of its own, 4.2 Å from the nearest part of the defect", "neighbours_in_r²SCAN": "3 Mo at 2.39 to 2.41 Å", "Bader_charge_in_r²SCAN_e": -0.61, "against": "the line of S in the perfect crystal", "shift_eV": {"r²SCAN": 0.43, "HSE06": 0.44, "PBEsol": 0.41}, "agreement_between_methods": "The three methods agree on the sign. They span 0.03 eV, or 7% of their mean size.", "parts_in_r²SCAN_eV": {"initial_state": 0.43, "screening": 0.0}, "alignment_and_images_included_in_r²SCAN_eV": 0.19, "reference_sites_in_r²SCAN": [{"neighbours": "3 Mo at 2.40 Å", "Bader_charge_e": -0.63}]}], "structure_in_r²SCAN": {"shape": "One H lies between the sites, with 1 O at 0.98 Å, 3 Mo at 2.82 to 2.83 Å and 8 S at 3.06 to 3.19 Å. One O lies 0.38 Å from a 3-fold site of S, with 1 H at 0.98 Å, 3 Mo at 2.17 Å and 1 S at 2.76 Å. Those two atoms are 0.98 Å apart.", "largest_force_eV_per_Å": 0.03, "triplet_above_the_closed_shell_at_this_structure_and_k_point_eV": 1.17, "nearest_and_most_shifted_atoms": {"columns": "atom, x, y and z (Å from the defect's middle), Bader charge (e), and initial-state shift (eV; Mo 3d, O 1s and S 2p) from its own site in the perfect crystal, or for one of the defect's own atoms from its reference", "rows": ["H1 0.001 -0.001 -0.487 +0.70 –", "O2 0.000 0.001 0.488 -1.26 +1.91", "Mo3 -0.001 -1.813 1.679 +1.33 +0.67", "Mo4 1.572 0.910 1.677 +1.33 +0.67", "Mo5 -1.573 0.910 1.678 +1.33 +0.67", "S6 0.000 0.003 3.244 -0.61 +0.42", "S7 -1.577 0.909 -2.948 -0.66 +0.21", "S8 1.581 0.909 -2.948 -0.66 +0.21", "S9 0.001 -1.827 -2.946 -0.66 +0.22", "S10 1.567 -2.717 0.106 -0.63 +0.38", "S11 1.570 2.716 0.103 -0.63 +0.38", "S12 -1.571 2.717 0.104 -0.63 +0.38", "S13 -3.138 0.004 0.105 -0.63 +0.38", "S14 -1.568 -2.718 0.107 -0.63 +0.38", "S15 3.138 0.004 0.104 -0.63 +0.38", "Mo16 0.000 3.640 1.663 +1.26 +0.35", "S17 1.567 -2.748 3.217 -0.61 +0.42", "S18 1.599 2.734 3.215 -0.61 +0.43", "S19 3.166 0.023 3.215 -0.61 +0.43", "S20 -1.599 2.735 3.216 -0.61 +0.43", "S21 -3.167 0.023 3.216 -0.61 +0.43"]}, "references": {"O_S(0)": "One O lies 0.50 Å from a 3-fold site of S, with 3 Mo at 2.06 to 2.07 Å."}, "primitive_cell_Å": ["3.1690 0.0000 0.0000", "-1.5845 2.7444 0.0000", "0.0000 0.0000 12.3240"], "supercell_matrix": [[4, 0, 0], [0, -1, -1], [3, 5, 0]], "nearest_image_Å": 12.7}, "run_times": ["r²SCAN relaxation in VASP, with core levels and a triplet's single point, 2 runs (120 to 121 atoms): 578 to 1,234 s each on 16 vCPUs (AMD EPYC, Intel Xeon).", "r²SCAN relaxation of the perfect cell in VASP, with core levels (120 atoms): 295 s on 16 vCPUs (AMD EPYC).", "r²SCAN single point in VASP, and its Bader charges in critic2, 3 runs (120 to 121 atoms): 214 to 639 s each on 16 vCPUs (AMD EPYC).", "r²SCAN single points without a core hole and with each, in VASP, from a semilocal warm-up, 4 runs (120 to 121 atoms): 505 to 836 s each on 16 vCPUs (AMD EPYC, Intel Xeon).", "HSE06 single point without a core hole, in VASP, from a semilocal warm-up, 3 runs (120 to 121 atoms): 1,136 to 1,727 s each on 16 vCPUs (AMD EPYC).", "HSE06 single point with a core hole, in VASP, from a semilocal warm-up, 6 runs (120 to 121 atoms): 1,043 to 1,956 s each on 16 vCPUs (AMD EPYC, Intel Xeon).", "PBEsol single points without a core hole and with each, in VASP, from a semilocal warm-up, 4 runs (120 to 121 atoms): 191 to 632 s each on 16 vCPUs (AMD EPYC, Intel Xeon).", "PBEsol single point without a core hole, in VASP, from a semilocal warm-up (120 atoms): 118 s on 16 vCPUs (AMD EPYC)."]}